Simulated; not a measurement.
{"formula": "Rb3Ac2PuS6", "space_group": "C2/m", "property": "relaxed structure and formation energy", "method": {"name": "r²SCAN+rVV10", "program": "dft", "known_error": "On compounds of Pa to Cm in our tests, with or without rVV10, it missed over 50 measured formation enthalpies by 0.07 to 0.08 eV per atom and 147 volumes by 2.2% on average."}, "notes": ["A learned potential took the relaxation's first steps, and DFT finished it. No distortion of lower symmetry was looked for, except any that an order of spins or orbitals brings, so the crystal may be unstable against one.", "The values with spin–orbit coupling rest on a further run, with no atom moved and the spins started along c. All the others leave it out. With Pa to Cm we haven't tested the coupling's effect on the formation energy against measurement, and it can differ much between functionals and between programs.", "The hull is built from a list of measured and predicted phases of these elements, in the same method. Most of those were relaxed by a learned potential and then loosely by DFT, which in a few left the potential's cell as it was.", "In our tests the cohesive energies of Th to Cm missed by up to 1 eV per atom.", "The density takes Pu's mass number as 244.", "A label such as Rb1 counts that element's sites, in the structure's order.", "The formation energy is relative to bcc Rb, fcc Ac, distorted δ-Pu (not its usual form, antiferromagnetic in r²SCAN+rVV10, unlike the real metal) and orthorhombic S₈.", "Our list of phases has no other structure of this formula, so none was compared.", "A partly filled 5f shell has several states in r²SCAN, and a calculation can end in one that is up to 0.1 eV per atom above the lowest, with another gap and another ranking of the magnetic orders.", "The moments on plutonium are the spins alone, without the orbital moment, which opposes the spin and is usually as large or larger. The real moments on plutonium, and their order, may be quite different, or they may vanish. With five 5f electrons plutonium's real moment is about 1 μB at most, and with six it is zero, so a larger spin here doesn't mean a larger real moment.", "Actinium and plutonium have no stable isotopes, so this crystal is radioactive.", "With spin–orbit coupling a gap in r²SCAN+rVV10 is usually too narrow, so it needn't be nearer the real one than the gap without.", "r²SCAN+rVV10 can choose the wrong magnetic order, or give one to a crystal that really has none."], "caution": "Some of these results are doubtful; see the notes after them.", "structure": {"cell": {"a": 7.541, "b": 13.023, "c": 8.013, "beta": 108.28}, "sites": [["Rb", "2a", 0, 0, 0], ["Rb", "4g", 0, 0.3322, 0], ["Ac", "4h", 0, 0.1666, 0.5], ["Pu", "2d", 0, 0.5, 0.5], ["S", "4i", 0.2484, 0, 0.7031], ["S", "8j", 0.2272, 0.3406, 0.7029]], "relaxed_in": "r²SCAN+rVV10", "before_relaxation": {"source": "a calculated one from the Alexandria database", "space_group": "C2/m", "cell": {"a": 7.575, "b": 13.12, "c": 8.108, "beta": 108.17}, "sites": [["Rb", "2a", 0, 0, 0], ["Rb", "4g", 0, 0.3331, 0], ["Ac", "4h", 0, 0.1666, 0.5], ["Pu", "2d", 0, 0.5, 0.5], ["S", "4i", 0.2481, 0, 0.6985], ["S", "8j", 0.2256, 0.3408, 0.699]]}}, "values": {"formation_energy_eV_per_atom": -2.098, "energy_above_hull_meV_per_atom": 9, "cohesive_energy_eV_per_atom": 4.79, "band_gap_eV": 1.03, "gap_is_direct": true, "least_direct_gap_eV": 1.03, "density_g_per_cm3": 5.1, "volume_Å3_per_atom": 31.14, "magnetic_order": "antiferromagnetic", "kind_of_order_is_decided_in_this_method": false, "net_moment_μB_per_formula_unit": 0.0, "formation_energy_with_spin_orbit_eV_per_atom": -2.09, "band_gap_with_spin_orbit_eV": 0.9, "dimensions_of_bonding": 3, "is_polar": false, "nearest_neighbours_Å": {"Pu–S": 2.85, "Ac–S": 2.99, "Rb–S": 3.34}, "neighbours": {"Rb1": "6 S (4 at 3.34 and 2 at 3.46 Å) [RbS₆ octahedron, angles 77 to 103°]", "Rb2": "6 S (2 at 3.34, 2 at 3.35 and 2 at 3.45 Å) [RbS₆ octahedron, angles 77 to 101°]", "Ac": "6 S (4 at 2.99 and 2 at 3.00 Å) [AcS₆ octahedron, angles 82 to 96°]", "Pu": "6 S (4 at 2.85 and 2 at 2.86 Å) [PuS₆ octahedron, angles 86 to 94°]", "S1": "1 Pu at 2.86 Å, 2 Ac at 2.99 Å and 3 Rb (2 at 3.35 and 1 at 3.46 Å)", "S2": "1 Pu at 2.85 Å, 2 Ac at 2.99 and 3.00 Å and 3 Rb (2 at 3.34 and 1 at 3.45 Å)"}, "lowest_mixture_of_other_formulas": [{"formula": "RbAcS2", "space_group": "R-3m", "share_of_atoms": 0.667, "formation_energy_eV_per_atom": -2.184, "structure_is_by_analogy": true}, {"formula": "RbPuS2", "space_group": "R-3m", "share_of_atoms": 0.333, "formation_energy_eV_per_atom": -1.953, "structure_is_by_analogy": true}], "energy_above_that_mixture_meV_per_atom": 9}, "notes_on_the_results": {"notes": ["The lowest orders lie so close that the rougher and the final runs rank them differently, so the kind of order isn't decided.", "Through its 6 S, Ac shares edges with 3 Ac and 3 Pu. Through its 6 S, Pu shares edges with 6 Ac. That count leaves out Rb.", "The spins lie 7.5 Å or more apart and hardly couple, so they would be paramagnetic at all but the lowest temperatures.", "Its gap is called direct or indirect in the zone of the magnetic cell, which is twice as large as the crystal's primitive cell and folds its bands. r²SCAN puts the filled 5f levels of plutonium too high and the empty ones too low, so the real gap may be much wider than r²SCAN's."]}, "run_times": {"relaxation_and_ground_state": ["The learned potential PET-OMat, first guess at the structure, which DFT may not use (12 atoms): 7 s on 4 vCPUs (Intel Xeon).", "r²SCAN+rVV10 single point, 6 runs (12 atoms, spin-polarised): from 24 s (3×3×3 k-mesh, light settings) to 2.0 min (3×3×3 k-mesh) on 4 vCPUs, summing to 4.7 min.", "r²SCAN+rVV10 single point, 8 runs (spin-polarised): from 15 s (24 atoms, 12 k-points, light settings) to 3.1 min (24 atoms, 72 k-points) on 16 vCPUs, summing to 6.7 min.", "r²SCAN+rVV10 relaxation, 2 runs (spin-polarised): 69 s (12 atoms, 3×3×3 k-mesh, 6 steps) and 2.0 min (24 atoms, 12 k-points, 4 steps) on 16 vCPUs.", "r²SCAN+rVV10 single point with band energies, 3 runs (24 atoms, spin-polarised): from 63 s (8 k-points, bands at 11 k-points) to 2.2 min (72 k-points, bands at 44 k-points) on 16 vCPUs, summing to 4.5 min.", "r²SCAN+rVV10+SOC single point with band energies, 2 runs (24 atoms, 8 k-points): 7.6 min (bands at 11 k-points) and 57 min (with a search for the band edges over many further k-points) on 16 vCPUs (Intel Xeon).", "Together these used 22 vCPU-hours."]}}